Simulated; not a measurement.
{"formula": "Na3PuV2S6", "space_group": "C2/m", "property": "band gap", "method": {"name": "HSE06, without phonons or spin–orbit coupling", "program": "dft", "known_error": "We have no test on such magnets, and in our tests on four magnetic dioxides of actinides HSE06 missed the measured gap by 0.3 eV on average."}, "notes": ["The least direct gap is taken within one spin.", "HSE06 can open a false gap in a magnetic chalcogenide, pnictide or intermetallic compound of V, Cr, Fe, Co or Ni that is really a metal, or make a real gap far too wide: in one of our tests three times the measured one.", "Spin–orbit coupling, which is left out, splits a partly filled f shell, and may change this gap markedly.", "Coordinates of k are in the reciprocal axes of the conventional cell.", "The remaining notes are on the crystal's structure and ground state.", "A partly filled 5f shell has several states in r²SCAN, and a calculation can end in one that is up to 0.1 eV per atom above the lowest, with another gap and another ranking of the magnetic orders.", "r²SCAN puts the filled 5f levels of plutonium too high and the empty ones too low, so the real gap may be much wider than r²SCAN's.", "r²SCAN can choose the wrong magnetic order, or give one to a crystal that really has none."], "caution": "Some of these results are doubtful; see the notes after them.", "values": {"band_gap_eV": 0.89, "gap_type": "indirect", "valence_top_at": "Γ", "conduction_bottom_at": "zone-boundary point k = (0, 1, 0)", "least_direct_gap_eV": 1.05, "least_direct_gap_at": "Γ", "band_gap_with_spin_orbit_eV": null}, "structure": {"cell": {"a": 6.404, "b": 11.161, "c": 6.942, "beta": 108.21}, "sites": [["Na", "2a", 0, 0, 0], ["Na", "4g", 0, 0.3375, 0], ["Pu", "2d", 0, 0.5, 0.5], ["V", "4h", 0, 0.1663, 0.5], ["S", "4i", 0.2152, 0, 0.7148], ["S", "8j", 0.2504, 0.1791, 0.2873]], "relaxed_in": "r²SCAN", "starting_structure": "a calculated one from the Alexandria database"}, "ground_state": {"method": "r²SCAN", "program": "dft", "energy_above_hull_meV_per_atom": 3, "band_gap_eV": 0.11, "band_gap_with_spin_orbit_eV": 0.13, "magnetic_order": "ferromagnetic"}, "notes_on_the_results": {"notes": ["Both edges belong to the majority spin.", "HSE06's state is the lower of two that were found with the d or f orbitals filled differently, by 2 meV per atom.", "HSE06 with spin–orbit coupling isn't set up here for magnets. The change that the coupling makes in r²SCAN would leave a gap of 0.92 eV, but what it does to this partly filled shell there needn't hold in HSE06.", "The remaining notes are on the crystal's structure and ground state.", "The ground state's moments on plutonium are the spins alone, without the orbital moments that spin–orbit coupling brings. The real moments on plutonium, and their order, may be quite different, or they may vanish."]}, "run_times": {"this_property": ["HSE06 single point with band energies, 2 runs (12 atoms, 36 k-points, bands at 8 k-points, spin-polarised): 3.5 to 16 min each on 16 vCPUs.", "PBEsol+U single point, 4 runs (12 atoms, 18 k-points, spin-polarised): 12 s to 2.8 min each on 4 vCPUs (Intel Xeon), summing to 6.0 min.", "PBEsol+U search for the lowest filling of the orbitals (12 atoms, 18 k-points, spin-polarised, light settings): 4.4 min on 4 vCPUs (Intel Xeon).", "Together these used 5.9 vCPU-hours."]}}